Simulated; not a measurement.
{"formula": "Gd2CoSi2", "space_group": "C2/m", "property": "Bader charges", "method": {"name": "r²SCAN, with Bader's analysis of the density", "program": "our DFT code", "known_error": "In our tests on over 100 crystals, our DFT code's and VASP's mean charges of an element differed by 0.01 e in the median, and by about 0.3 e at most, in perchlorates, where our DFT code's match a calculation with all the electrons."}, "notes": ["Sites are numbered by element in the order of the structure's list, and are given only where an element's atoms differ by 0.05 e or more.", "A Bader charge is not an oxidation state: in a salt it's usually smaller, and in an alloy it also counts how the atoms share the space.", "Our own script averages the atoms' charges, and gives any maximum of the density on a bond between two like atoms of a non-metal or metalloid to those atoms.", "Electrons between the atoms, as in an electride, count as an atom's unless the density has a maximum there.", "The remaining notes are on the crystal's structure and ground state.", "r²SCAN puts the magnetic metals Cr, Fe and Co too low in energy beside many of their compounds, so one that has been made can seem unstable, most of all where that element is among its competing phases.", "r²SCAN can give a metal moments that are too large, or that the real one lacks, and can choose the wrong order."], "structure": {"cell": {"a": 10.513, "b": 4.173, "c": 10.127, "beta": 119.47}, "sites": [["Gd", "4i", 0.0001, 0, 0.1737], ["Gd", "4i", 0.1891, 0, 0.6005], ["Co", "4i", 0.2728, 0, 0.1237], ["Si", "4i", 0.3458, 0, 0.9356], ["Si", "4i", 0.5017, 0, 0.6267]], "relaxed_in": "r²SCAN", "starting_structure": "a measured one from the Crystallography Open Database"}, "values": {"mean_charges_e": {"Gd": 1.35, "Co": -0.56, "Si": -1.07}, "charges_of_unlike_sites_e": {"Gd1": 1.43, "Gd2": 1.28, "Si1": -0.73, "Si2": -1.42}, "mean_basin_volumes_Å3": {"Gd": 18.5, "Co": 15.6, "Si": 22.0}}, "ground_state": {"method": "r²SCAN", "program": "our DFT code", "energy_above_hull_meV_per_atom": 33, "magnetic_order": "ferrimagnetic"}, "run_times": {"this_property": ["Our DFT code, r²SCAN single point with Bader charges (10 atoms, 576 k-points, spin-polarised): 85 s on 16 vCPUs (AMD EPYC)."]}}